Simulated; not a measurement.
{"formula": "Sr2Cu15Ga2", "space_group": "R-3m", "property": "relaxed structure and formation energy", "method": {"name": "r²SCAN", "program": "dft", "known_error": "On alloys and other crystals with few anions or none in our tests, it missed measured formation enthalpies by 0.05 eV per atom and volumes by 1.5% on average. Its competing phases and elements may have used any of our builds. Put on one zero, their energies agreed within 0.13 meV per atom in nine of ten, but about one magnetic run in fifty ended in another state."}, "notes": ["A learned potential took the relaxation's first steps, and DFT finished it. No distortion of lower symmetry was looked for, except any that an order of spins or orbitals brings, so the crystal may be unstable against one.", "The hull is built from a list of measured and predicted phases of these elements, in the same method. Most of those were relaxed by a learned potential and then loosely by DFT, which in a few left the potential's cell as it was.", "In our tests the cohesive energies of 22 transition metals missed by 0.4 eV per atom on average, and a compound carries its elements' errors in proportion.", "The states at the Fermi level are averaged over about 0.1 eV.", "A label such as Cu1 counts that element's sites, in the structure's order.", "The formation energy is relative to fcc Sr (ferromagnetic in r²SCAN, unlike the real metal; the moments lower that metal by about 8 meV per Sr atom), fcc Cu and α-Ga.", "Our list of phases has no other structure of this formula, so none was compared."], "structure": {"cell": {"a": 8.675, "c": 12.613}, "sites": [["Sr", "6c", 0, 0, 0.3495], ["Cu", "9d", 0.5, 0, 0.5], ["Cu", "18f", 0.2924, 0, 0], ["Cu", "18h", 0.1623, 0.8377, 0.1772], ["Ga", "6c", 0, 0, 0.1001]], "relaxed_in": "r²SCAN", "before_relaxation": {"source": "a calculated one from the Alexandria database", "space_group": "R-3m", "cell": {"a": 8.779, "c": 12.771}, "sites": [["Sr", "6c", 0, 0, 0.3495], ["Cu", "9d", 0.5, 0, 0.5], ["Cu", "18f", 0.296, 0, 0], ["Cu", "18h", 0.1635, 0.8365, 0.1766], ["Ga", "6c", 0, 0, 0.1017]]}}, "values": {"formation_energy_eV_per_atom": -0.052, "energy_above_hull_meV_per_atom": 66, "cohesive_energy_eV_per_atom": 3.61, "band_gap_eV": 0.0, "states_at_fermi_level_per_eV_per_atom": 0.4, "unenhanced_sommerfeld_coefficient_mJ_per_K2_per_mol_of_atoms": 0.95, "density_g_per_cm3": 7.68, "volume_Å3_per_atom": 14.42, "magnetic_order": "none", "dimensions_of_bonding": 3, "is_polar": false, "nearest_neighbours_Å": {"Cu–Cu": 2.47, "Ga–Ga": 2.53, "Sr–Cu": 3.09}, "neighbours": {"Sr": "18 Cu at 3.09 to 3.40 Å, 1 Ga at 3.15 Å and 1 Sr at 3.80 Å", "Cu1": "8 Cu (4 at 2.47 and 4 at 2.48 Å), 2 Ga at 2.64 Å and 2 Sr at 3.40 Å [icosahedron]", "Cu2": "8 Cu at 2.47 to 2.67 Å, 2 Ga at 2.83 Å and 2 Sr at 3.09 Å [distorted icosahedron]", "Cu3": "8 Cu (2 at 2.48, 4 at 2.58 and 2 at 2.67 Å), 1 Ga at 2.63 Å and 3 Sr (1 at 3.12, 1 at 3.27 and 1 at 3.28 Å) [distorted icosahedron]", "Ga": "1 Ga at 2.53 Å, 12 Cu (3 at 2.63, 3 at 2.64 and 6 at 2.83 Å) and 1 Sr at 3.15 Å"}, "lowest_mixture_of_other_formulas": [{"formula": "SrCu13", "space_group": "Fm-3c", "share_of_atoms": 0.737, "formation_energy_eV_per_atom": -0.031, "structure_is_by_analogy": true}, {"formula": "SrGa2", "space_group": "P6/mmm", "share_of_atoms": 0.158, "formation_energy_eV_per_atom": -0.602, "structure_is_from": "the Materials Project"}, {"formula": "Cu", "share_of_atoms": 0.105}], "energy_above_that_mixture_meV_per_atom": 66}, "notes_on_the_results": {"notes": ["No lower state came from starting with parallel spins."]}, "run_times": {"relaxation_and_ground_state": ["The learned potential PET-MAD, first guess at the structure, which DFT may not use (19 atoms): 14 s on 4 vCPUs (AMD EPYC).", "r²SCAN single point, 4 runs (19 atoms): from 27 s (112 k-points, light settings) to 49 s (112 k-points, spin-polarised, light settings) on 4 vCPUs (Intel Xeon), summing to 2.5 min.", "r²SCAN single point (19 atoms, 400 k-points): 16 s on 16 vCPUs (Intel Xeon).", "r²SCAN relaxation (19 atoms, 175 k-points, 5 steps): 20 s on 16 vCPUs (Intel Xeon).", "r²SCAN single point with band energies (19 atoms, 175 k-points, bands at 98 k-points): 43 s on 16 vCPUs (Intel Xeon).", "Together these used 32 vCPU-minutes."]}}